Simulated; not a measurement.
{"formula": "Ta2Fe6B", "space_group": "I4/mmm", "property": "electric field gradients and quadrupole couplings", "method": {"name": "r²SCAN", "program": "our DFT code", "known_error": "In our tests on 74 crystals, none a known magnet or with a U, 83 quadrupole couplings lay typically 10% from the measured ones, but small ones can be far off, and in four salts with nearly degenerate d orbitals Fe's Mössbauer splittings were mostly 1.6 to 3 times too large."}, "notes": ["The gradients are for atoms at rest. Vzz is the tensor's principal value of largest size. A coupling is the size of eQVzz/h, for the isotope's tabulated quadrupole moment Q (Stone, IAEA, INDC(NDS)-0833, 2021). A site's number counts its element's sites in the structure's order.", "Spin–orbit coupling is left out, which can move the gradients at and beside Ta. In our tests it moved some heavy elements' by next to nothing, and Bi's in Bi₂Se₃ by over half.", "The gradients are those of the magnetic state, whose order, uneven filling of the orbitals or slight distortion can give a site a gradient or an asymmetry that the structure's symmetry forbids. Where it makes a site's atoms differ, the largest is given. An NQR line leaves out the hyperfine field of that order, which would split it.", "The remaining notes are on the crystal's structure and ground state.", "r²SCAN can give a metal moments that are too large, or that the real one lacks, and can choose the wrong order."], "caution": "Some of these results are doubtful; see the notes after them.", "values": {"sites": {"Ta": {"Vzz_1e21_V_per_m2": -0.76, "asymmetry": 0.0, "isotope": "181Ta", "quadrupole_coupling_size_MHz": 58.1, "highest_NQR_line_MHz": 12.5}, "Fe1": {"Vzz_1e21_V_per_m2": -2.55, "asymmetry": 0.0}, "Fe2": {"Vzz_1e21_V_per_m2": -1.11, "asymmetry": 0.79}, "B": {"Vzz_1e21_V_per_m2": 0.15, "asymmetry": 0.0, "Vzz_axis": "along c (towards a neighbouring Fe)", "isotope": "11B", "quadrupole_coupling_size_MHz": 0.149, "highest_NQR_line_MHz": 0.075}}}, "structure": {"cell": {"a": 5.202, "c": 7.91}, "sites": [["Ta", "4d", 0, 0.5, 0.25], ["Fe", "4e", 0, 0, 0.2544], ["Fe", "8h", 0.2653, 0.2653, 0], ["B", "2a", 0, 0, 0]], "relaxed_in": "r²SCAN", "starting_structure": "a guess, made by putting other elements into a known structure and scaling its cell"}, "ground_state": {"method": "r²SCAN", "program": "our DFT code", "energy_above_hull_meV_per_atom": 304, "magnetic_order": "antiferromagnetic"}, "repeats": [{"of": "a calculation of field gradients", "report": ["Electric field gradients at B, by VASP in r²SCAN, for the crystal at rest. Vzz is the tensor's principal value of largest size, in 10²¹ V/m², and η its asymmetry. C_Q is the size of eQVzz/h, for ¹¹B, which has spin 3/2 and Q = +40.59 mb. Every atom is held where it was in our DFT code's calculation of the field gradients.", "B: Vzz = +0.171 along c (towards a neighbouring Fe) and η = 0, so ¹¹B has C_Q = 0.168 MHz and its NQR line at 0.084 MHz.", "Vzz at other sites: Ta −1.52, Fe1 −1.67, Fe2 +0.94.", "Spin–orbit coupling is left out, which can move the gradients at and beside Ta.", "In our tests in r²SCAN, gradients of under 10²¹ V/m² differed between the two codes by 0.09 × 10²¹ or more at one site in ten.", "The number of sites follows from the structure, which the repeat holds, so it isn't checked."]}], "notes_on_the_results": {"notes": ["By Löwdin's projections, B's p orbital along the axis of Vzz holds 1.00 electrons, and the two across it 0.98 each on average. These counts move charge from anions to cations, so they compare only between sites with like neighbours, and to about 0.03 electron. In our tests an imbalance of under 0.2 electron followed the gradient poorly.", "At Ta, Fe1 and Fe2, a coarser mesh of k-points may change the gradient by up to a quarter, or by 0.04 × 10²¹ V/m² where it is small.", "The remaining notes are on the crystal's structure and ground state.", "The crystal's relaxation began in space group Fm-3m with 9 atoms in the primitive cell, and didn't keep that symmetry.", "A non-collinear magnetic order, of which none was calculated, is likely to be lower."]}, "run_times": {"this_property": ["Our DFT code, r²SCAN single point with electric field gradients, 2 runs (18 atoms, spin-polarised): 12 s (392 k-points) and 52 s (864 k-points) on 16 vCPUs (AMD EPYC).", "Our DFT code, r²SCAN single point (18 atoms, 392 k-points, spin-polarised): 29 s on 16 vCPUs (AMD EPYC).", "Together these used 25 vCPU-minutes."]}}